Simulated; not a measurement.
{"formula": "Na3FePd2O6", "space_group": "P-1", "property": "Bader charges", "method": {"name": "r²SCAN+U (U = 2.5 eV on Fe), with Bader's analysis of the density", "program": "our DFT code", "known_error": "In our tests on over 100 crystals, our DFT code's and VASP's mean charges of an element differed by 0.01 e in the median, and by about 0.3 e at most, in perchlorates, where our DFT code's match a calculation with all the electrons."}, "notes": ["A Bader charge is not an oxidation state: in a salt it's usually smaller, and in an alloy it also counts how the atoms share the space.", "Our own script averages the atoms' charges, and gives any maximum of the density on a bond between two like atoms of a non-metal or metalloid to those atoms.", "The remaining notes are on the crystal's structure and ground state.", "r²SCAN+U can choose the wrong magnetic order, or give one to a crystal that really has none."], "caution": "The crystal's structure or ground state is in some doubt; see the notes after the results.", "values": {"mean_charges_e": {"Na": 0.87, "Fe": 1.88, "Pd": 1.19, "O": -1.14}, "mean_basin_volumes_Å3": {"Na": 7.6, "Fe": 7.9, "Pd": 12.8, "O": 12.9}}, "structure": {"cell": {"a": 5.332, "b": 5.334, "c": 5.535, "alpha": 72.2, "beta": 80.48, "gamma": 63.19}, "sites": [["Na", "1a", 0, 0, 0], ["Na", "2i", 0.3412, 0.3274, 0.004], ["Fe", "1g", 0, 0.5, 0.5], ["Pd", "2i", 0.3314, 0.8324, 0.5013], ["O", "2i", 0.0214, 0.7375, 0.7147], ["O", "2i", 0.309, 0.5894, 0.2897], ["O", "2i", 0.3321, 0.1027, 0.7021]], "relaxed_in": "r²SCAN+U (U = 2.5 eV on Fe)", "starting_structure": "a calculated one from the Alexandria database"}, "ground_state": {"method": "r²SCAN+U", "program": "our DFT code", "energy_above_hull_meV_per_atom": 79, "magnetic_order": "antiferromagnetic"}, "notes_on_the_results": {"notes": ["The remaining notes are on the crystal's structure and ground state.", "The crystal's relaxation began in space group C2/m with 12 atoms in the primitive cell, and didn't keep that symmetry.", "A non-collinear magnetic order, of which none was calculated, is likely to be lower.", "The crystal has moments on Pd, which has no U, and in our tests on such compounds the gap in r²SCAN+U was typically a third of HSE06's."]}, "run_times": {"this_property": ["Our DFT code, r²SCAN+U single point with Bader charges (24 atoms, 360 k-points, spin-polarised): 1.8 min on 16 vCPUs (Intel Xeon)."]}}